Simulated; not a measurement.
{"formula": "AgCoRuF6", "space_group": "P-31c", "property": "band gap and magnetic moments under pressure", "method": {"name": "r²SCAN+U (U = 2.3 eV on Co), from cells of slightly less and more volume with the shape and atoms relaxed, at 0 K", "program": "dft", "known_error": "In our tests of r²SCAN on nine mostly stiff crystals without moments, the gap's dE/d ln V was on average 1.0 eV from the measured one and its dE/dP 7 meV per GPa, though a soft crystal's error per GPa can be many times that, and those tests say nothing of a magnet's slopes."}, "notes": ["The remaining notes are on the crystal's structure and ground state.", "r²SCAN+U can choose the wrong magnetic order, or give one to a crystal that really has none."], "caution": "The crystal's structure or ground state is in some doubt; see the notes after the results.", "values": {"gap_slope_with_pressure_meV_per_GPa": -20.4, "gap_slope_with_log_volume_eV": 1.02, "least_direct_gap_slope_with_log_volume_eV": 1.02, "log_moment_slope_with_log_volume": 0.03, "hydrostatic_bulk_modulus_GPa": 50.0}, "structure": {"cell": {"a": 5.383, "c": 10.25}, "sites": [["Ag", "2b", 0, 0, 0], ["Co", "2c", "1/3", "2/3", 0.25], ["Ru", "2d", "2/3", "1/3", 0.25], ["F", "12i", 0.0063, 0.3577, 0.6477]], "relaxed_in": "r²SCAN+U (U = 2.3 eV on Co)", "starting_structure": "a calculated one from the Alexandria database"}, "ground_state": {"method": "r²SCAN+U", "program": "dft", "energy_above_hull_meV_per_atom": 56, "band_gap_eV": 0.85, "magnetic_order": "antiferromagnetic", "kind_of_order_is_decided_in_this_method": false}, "notes_on_the_results": {"notes": ["With 2% less and more volume (steps of 0.02 in ln V), and the shape and atoms relaxed, in the same magnetic order, the pressure changes by +1.04 and −0.96 GPa, which is a bulk modulus of 50.0 GPa. Each 1% of volume changes a by 0.06% and c by 0.89%.", "The r²SCAN+U gap changes by −23 meV when squeezed and by +18 meV when stretched, so dE/d ln V is 1.02 eV and dE/dP is −20.4 meV per GPa.", "The gap stays direct, so the least direct gap has nearly the same slope.", "The integral of the spin density's size, which is 0.46 μB per atom, changes by −0.05% when squeezed and by +0.05% when stretched, so d ln m/d ln V is 0.03.", "The remaining notes are on the crystal's structure and ground state.", "The magnetic order is undecided, since the lowest states are too close to rank with confidence.", "The gap depends on the order: in r²SCAN+U and on the same k-points, another state, with a net moment of 4.0 μB per formula unit, has a gap that is 0.06 eV narrower.", "The crystal has moments on Ru, which has no U, and in our tests on such compounds the gap in r²SCAN+U was typically a third of HSE06's.", "The ground state leaves out spin–orbit coupling, which is strong on Ru, and can change or remove the moments, and with them the order and any gap."]}, "run_times": {"this_property": ["r²SCAN+U relaxation in a fixed cell, 5 runs (18 atoms, 196 k-points, spin-polarised): from 25 s (1 step) to 45 s (4 steps) on 16 vCPUs (AMD EPYC), summing to 2.9 min.", "r²SCAN+U single point with band energies, 3 runs (18 atoms, 196 k-points, bands at 30 k-points, spin-polarised): 20 to 26 s each on 16 vCPUs (AMD EPYC), summing to 70 s.", "Together these used 65 vCPU-minutes."]}}